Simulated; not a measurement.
{"formula": "Ag5BiF8", "space_group": "I-4m2", "property": "electronic permittivity and Born charges", "method": {"name": "HSE06 perturbation theory, with the ions held, on the structure from r²SCAN", "program": "dft", "known_error": "In our tests of HSE06 on 19 crystals without moments, the electronic permittivity was typically 2% from the measured one, and at worst 35% too low."}, "notes": ["The indices and the reflectance, at normal incidence, hold well below the gap and above the vibrations, and the polarisability is by Clausius and Mossotti's relation. A single permittivity is a mean over directions, and the single index and the reflectance follow from the mean electronic permittivity. The principal indices are listed lowest first, and the birefringence is their spread.", "Tensors have x along a and y in the plane of a and b, and a Born tensor is that of the atom at its site's listed position, with a row for each direction of the field. An element's sites are numbered in the structure's order.", "The structure's stability wasn't tested in HSE06.", "The values leave out spin–orbit coupling.", "The remaining notes are on the crystal's structure and ground state.", "r²SCAN puts Cu's and Ag's filled d levels too high, so such a compound's gap is typically 1 to 2 eV too narrow, and can close."], "values": {"electronic_permittivity": 3.31, "refractive_index": 1.82, "principal_refractive_indices": [1.802, 1.802, 1.856], "birefringence": 0.054, "reflectance_below_the_gap": 0.085, "electronic_polarisability_Å3_per_formula_unit": 21.6, "electronic_permittivity_tensor": [[3.25, 0, 0], [0, 3.25, 0], [0, 0, 3.45]], "born_charges_e": [{"site": "Ag1", "mean": 1.43, "tensor": [[1.66, 0, 0], [0, 1.66, 0], [0, 0, 0.96]]}, {"site": "Ag2", "mean": 1.4, "tensor": [[1.46, 0, -0.01], [0, 1.15, 0], [0.05, 0, 1.59]]}, {"site": "Bi", "mean": 4.61, "tensor": [[4.32, 0, 0], [0, 4.32, 0], [0, 0, 5.2]]}, {"site": "F1", "mean": -1.48, "tensor": [[-2.13, 0, -0.2], [0, -1.11, 0], [-0.19, 0, -1.19]]}, {"site": "F2", "mean": -1.43, "tensor": [[-1.51, 0, 0.34], [0, -0.84, 0], [0.41, 0, -1.94]]}]}, "structure": {"cell": {"a": 7.478, "c": 7.419}, "sites": [["Ag", "2a", 0, 0, 0], ["Ag", "8i", 0.249, 0, 0.328], ["Bi", "2c", 0, 0.5, 0.25], ["F", "8i", 0.2051, 0, 0.6539], ["F", "8i", 0.3168, 0, 0.0143]], "relaxed_in": "r²SCAN", "starting_structure": "a calculated one from the Alexandria database"}, "ground_state": {"method": "r²SCAN", "program": "dft", "energy_above_hull_meV_per_atom": 7, "magnetic_order": "none"}, "notes_on_the_results": {"notes": ["The remaining notes are on the crystal's structure and ground state.", "Another structure of this formula, one built by analogy with a form of TlAg₅F₈, in space group I-4, lies 6 meV per atom below the crystal."]}, "run_times": {"this_property": ["HSE06 single point (14 atoms, 3×3×3 k-mesh): 20 s on 16 vCPUs (Intel Xeon).", "HSE06 DFPT permittivity and Born charges with their ground state (14 atoms, 3×3×3 k-mesh, further k-points of its own for the field's response): 2.1 min on 16 vCPUs (Intel Xeon).", "Together these used 40 vCPU-minutes."]}}